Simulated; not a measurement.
{"film": "amorphous In–Zn oxide (In:Zn = 1:3)", "defect": "an oxygen vacancy", "method": "Plane-wave PAW DFT in VASP 6.6.1, with the potentials In_d, Ga_d_GW, Zn, O and H, at 450 eV, in a periodic amorphous cell of about 72 metal atoms, made self-consistent at the one k-point (¼, ¼, ¼). Each run begins with a rough one in PBEsol, which in a charged cell gives a BRMIX warning, as it starts from neutral atoms. Every run is a single point at a structure that r²SCAN relaxed in our DFT code, in a cell that a learned potential had quenched. A defect's structure is a minimum from a search about one site. It needn't be the lowest there, nor its charge the stable one. The cell has one defect for about 100 O, and a uniform background cancels any charge. Its O are matched to the perfect film's by the least movement, which also names any vacant site, and a distance from the defect is from the nearest of that site and its H. The O K edge is the absorption of X-rays by one O's 1s electron, in the dipole approximation, as the mean of three polarisations. The cell is made self-consistent, without spin, with a whole 1s electron or half of one taken from that O and from the cell, in the meta-GGA r²SCAN or LAK. With that density held, the empty levels are found at four special k-points. A line's energy is its level, plus the cost in total energy of the whole hole in the same functional, plus one constant for each method, which puts crystalline ZnO's highest peak at 537.6 eV, the median of seven published spectra, which span 1.1 eV. Lines are Gaussians, 1 eV wide at half height, and there are no vibrations or excitations of a second electron. Everything is for 528 to 548 eV. The edge is where the cross-section first reaches 0.25 Mb, the mean energy is weighted by it, and a peak is a maximum that stands out by 3% of the highest. An initial-state shift is the depth of r²SCAN's 1s level with no hole, less the mean in the perfect cell. For that, the levels of the half of the atoms that lie furthest from the defect are aligned with the perfect cell's. The O is the hydroxyl's, or at a vacancy the one within 4 Å whose level the vacancy changes most, up or down. It's compared with the O at the same site of the perfect film. A film's spectrum would be the mean over all its O. The initial-state shifts aren't corrected for the charged defect's periodic images or background. In, Ga and Zn count as bonded to O within 2.65, 2.35 and 2.5 Å, and to H within 2.45, 2.2 and 2.25, and H to O within 1.3.", "film's_making": "The film is modelled by 7 cubic, periodic and stoichiometric cells of 153 atoms, with no surface and no hydrogen of their own. A learned potential cooled each from a melt, at 30 K/ps from 1,900 to 700 K, at no pressure. Most compositions were cooled more slowly, but those like this one then tend to crystallise. 3 more of this film's cells were dropped for beginning to crystallise. r²SCAN relaxed the cells to zero pressure, though a cube keeps a shear stress of about 1 GPa, and aged them: it put a vacancy (neutral, and +2) or a proton at each O, or a hydride beside each metal atom, relaxed, undid that and relaxed again, and kept any form that was over 0.04 eV lower with no O–O or metal–metal bond. A wider search can still find lower ones. A sputtered or ALD film isn't made so, and its structure may differ.", "known_errors": "At three sites in r²SCAN with a whole hole, a 3×3×3 mesh in place of the four k-points changed the cross-section by 1% on average, and moved the edge and peaks by at most 0.1 eV, though a faint peak can come or go. No larger cell was tried, and no second code has repeated a spectrum.", "lab_check": "Six measured peaks of crystalline β-Ga₂O₃, In₂O₃ and Mg(OH)₂ were compared with our nearest ones. On the scale that we had fixed beforehand, from the highest peaks of ZnO and MgO, r²SCAN's with a whole hole were 1.0 eV off on average, or 30% of the peaks' spacing, which misses our bar of 15%. That matched different peaks of MgO, so after seeing the spectra we set the scale here on ZnO alone. On it the miss is 0.5 eV (15%) with a whole hole in either functional, which is no fresh test. Half a hole does as well on the oxides, but gives no separate first peak in the hydroxide. The heights weren't checked, and we found no measured spectrum of a film like these or of a defect.", "series": "O K edges: oxygen vacancies in amorphous In–Zn oxide (In:Zn = 1:3)", "cell": {"name": "cell 5, site 93, from a later search", "atoms_with_no_defect": "In18 Zn54 O81", "side_Å": 12.4, "film's_density_g/cm³": 6.03}, "charge": "+2", "metals_about_the_vacant_site_in_the_perfect_film": "InZn3", "atoms_within_4_Å_of_the_defect_or_described_below,_by_their_numbers_in_this_cell,_xyz_in_Å": "the vacant site: 0.00 0.00 0.00; O 101: 1.91 0.98 0.08; Zn 69: 1.28 0.80 1.75; Zn 39: 0.53 -1.71 -1.52; Zn 70: -1.60 1.86 0.37; In 0: -1.43 -1.62 1.23; O 80: 0.03 -2.68 0.10; O 86: -2.16 0.42 1.64; O 134: -0.70 -0.88 -2.72; O 122: 1.63 -1.14 2.31; Zn 38: -2.45 -0.33 -1.91; In 16: 1.47 2.39 -1.40; O 123: -0.33 3.10 -0.45; O 129: -2.62 -1.76 -0.49; O 111: -2.62 1.48 -1.24; O 116: 0.34 1.15 3.32; O 72: 2.41 -1.75 -1.92; Zn 52: 1.40 -3.04 1.47; O 76: 0.17 2.18 -2.99; Zn 34: -1.54 1.62 3.09; O 93: -1.10 -1.78 3.25", "about_this_form": ["The film doesn't go back once this defect is undone, so its changes include a lasting rearrangement."], "O": "atom 86", "is": "the most changed O within 4 Å", "neighbours_(and_how_many_O_each_metal_has)": "Zn at 1.99 Å (4 O), Zn at 2.00 Å (4 O), Zn at 2.06 Å (4 O), In at 2.20 Å (4 O)", "from_the_defect_Å": 2.74, "in_the_perfect_film": "Zn at 1.95 Å (4 O), Zn at 1.97 Å (4 O), Zn at 2.01 Å (4 O), In at 2.28 Å (5 O)", "moved_from_there_Å": 0.22, "initial-state_shift_in_r²SCAN_eV": 0.52, "of_which_the_change_from_the_perfect_film_eV": 0.46, "absorption_in_the_perfect_film": {"cross-section_in_Mb_at_every_0.5_eV_from_528_eV": {"r²SCAN, whole hole": "0.00 0.00 0.00 0.00 0.00 0.01 0.05 0.14 0.31 0.57 0.85 0.97 1.01 0.93 0.80 0.75 0.79 0.83 0.76 0.68 0.63 0.57 0.56 0.61 0.64 0.61 0.56 0.50 0.46 0.46 0.41 0.36 0.35 0.34 0.32 0.33 0.34 0.33 0.31 0.29 0.28", "r²SCAN, half a hole": "0.00 0.00 0.00 0.00 0.02 0.05 0.11 0.22 0.37 0.56 0.74 0.90 1.00 0.98 0.92 0.90 0.95 0.94 0.88 0.83 0.77 0.76 0.81 0.81 0.75 0.71 0.68 0.65 0.63 0.57 0.50 0.46 0.43 0.40 0.40 0.41 0.39 0.37 0.33 0.32 0.32", "LAK, whole hole": "0.00 0.00 0.00 0.00 0.00 0.01 0.06 0.16 0.35 0.61 0.87 0.97 1.00 0.90 0.76 0.71 0.76 0.79 0.73 0.65 0.60 0.54 0.53 0.58 0.62 0.60 0.54 0.47 0.43 0.44 0.40 0.35 0.35 0.33 0.31 0.32 0.33 0.32 0.31 0.28 0.27"}, "peaks_in_eV_(and_Mb)": {"r²SCAN, whole hole": "534.0 (1.01), 536.4 (0.83), 539.9 (0.64)", "r²SCAN, half a hole": "534.1 (1.00), 536.2 (0.96), 539.2 (0.82)", "LAK, whole hole": "533.9 (1.00), 536.4 (0.80), 540.0 (0.62)"}, "edge_eV": {"r²SCAN, whole hole": 531.84, "r²SCAN, half a hole": 531.62, "LAK, whole hole": 531.78}, "mean_energy_eV": {"r²SCAN, whole hole": 538.37, "r²SCAN, half a hole": 538.57, "LAK, whole hole": 538.31}}, "absorption_with_the_defect": {"cross-section_in_Mb_at_every_0.5_eV_from_528_eV": {"r²SCAN, whole hole": "0.00 0.00 0.00 0.00 0.00 0.02 0.08 0.23 0.53 0.88 1.08 1.02 0.83 0.71 0.67 0.64 0.65 0.74 0.68 0.52 0.51 0.54 0.54 0.57 0.58 0.60 0.61 0.60 0.57 0.53 0.52 0.48 0.42 0.40 0.38 0.32 0.30 0.33 0.34 0.33 0.32", "r²SCAN, half a hole": "0.00 0.00 0.00 0.00 0.02 0.06 0.17 0.33 0.55 0.82 1.04 1.09 0.99 0.88 0.79 0.74 0.83 0.87 0.71 0.64 0.65 0.66 0.69 0.70 0.71 0.71 0.71 0.70 0.70 0.70 0.66 0.57 0.53 0.50 0.42 0.38 0.39 0.39 0.39 0.38 0.35", "LAK, whole hole": "0.00 0.00 0.00 0.00 0.01 0.03 0.10 0.28 0.62 0.93 1.05 0.95 0.78 0.68 0.65 0.61 0.62 0.71 0.64 0.49 0.49 0.52 0.53 0.55 0.56 0.58 0.59 0.59 0.55 0.50 0.50 0.47 0.41 0.39 0.37 0.31 0.30 0.32 0.33 0.32 0.31"}, "peaks_in_eV_(and_Mb)": {"r²SCAN, whole hole": "533.1 (1.09), 536.6 (0.75), 540.8 (0.61)", "r²SCAN, half a hole": "533.4 (1.09), 536.3 (0.88), 540.3 (0.71)", "LAK, whole hole": "533.0 (1.05), 536.6 (0.72), 541.3 (0.59)"}, "edge_eV": {"r²SCAN, whole hole": 531.54, "r²SCAN, half a hole": 531.28, "LAK, whole hole": 531.44}, "mean_energy_eV": {"r²SCAN, whole hole": 538.45, "r²SCAN, half a hole": 538.58, "LAK, whole hole": 538.38}}, "change_from_the_perfect_film_eV": {"edge": {"r²SCAN, whole hole": -0.3, "r²SCAN, half a hole": -0.35, "LAK, whole hole": -0.34}, "mean energy": {"r²SCAN, whole hole": 0.08, "r²SCAN, half a hole": 0.01, "LAK, whole hole": 0.07}}, "run_times": ["r²SCAN ground state, with core levels and field gradients, in VASP, 2 runs (152 to 153 atoms): 571 to 674 s each on 16 vCPUs (AMD EPYC, Intel Xeon).", "r²SCAN single point with a core hole, and its absorption at that density, in VASP, 2 runs (152 to 153 atoms): 1,239 to 1,605 s each on 16 vCPUs (AMD EPYC, Intel Xeon).", "r²SCAN single point with half a core hole, and its absorption at that density, in VASP, 2 runs (152 to 153 atoms): 1,223 to 1,471 s each on 16 vCPUs (AMD EPYC, Intel Xeon).", "LAK single point with a core hole, and its absorption at that density, in VASP, 2 runs (152 to 153 atoms): 1,198 to 2,131 s each on 16 vCPUs (AMD EPYC, Intel Xeon).", "LAK ground state, with core levels and field gradients, in VASP, 2 runs (152 to 153 atoms): 523 to 741 s each on 16 vCPUs (AMD EPYC, Intel Xeon)."]}